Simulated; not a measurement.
{"material": "ZrO2 with Sc on 6.25% of the cation sites and Mo on 3.12% of the cation sites, stress-free", "series": ["Fluorite oxides with 2 Sc on cation sites and 1 Mo on cation sites, in a cell of 32 formula units, stress-free: the host changes", "ZrO2 with 2 X on cation sites and 1 Mo on cation sites, in a cell of 32 formula units, stress-free: the element X changes", "ZrO2 with 2n Sc on cation sites and n Mo on cation sites, in a cell of 32 formula units, stress-free: the number n changes"], "method": "Plane-wave PAW DFT in our DFT code, with static nuclei, in a neutral periodic cell of 32 formula units, Zr29Sc2MoO64. Structures were searched with the learned potential PET-MAD, which also proposed the steps, and relaxed on r²SCAN+rVV10's forces at the k-point (¼, ¼, ¼). Values in r²SCAN, PBEsol and LDA are each relaxed again in that functional, on its own lattice, and HSE06's are single points on the r²SCAN+rVV10 structures. Energies, gaps and charges are taken on four k-points that include Γ, after a search for lower electronic states, which also tries spin in the main method, and in the others if the gap is narrow. A gap is between the last filled and the first empty level there, a defect's included. The smooth cutoff is centred at 570 eV, or 510 eV in HSE06. The cell's edges are free and its angles held, but for the monoclinic phase's own. The polar phase's long axis is a, its polar and spacer layers alternate along b, and its polar axis is c. Space groups are those of the pure oxides. Each phase was tested for a plateau by relaxing its atoms further, towards 0.001 eV/Å, and then its cell if they moved, and any fall of over 0.5 meV per formula unit was kept. The cations are in one fixed quasi-random arrangement. Coordinations are Hoppe's effective ones, with their weighted bond lengths. The search for the tetragonal phase leans against forms in which Hf and Zr lose their eighth bond, and of two searches for a sevenfold phase, one that keeps it whole is preferred to one that half collapses. Two cells' levels are lined up by the mean electrostatic potential at their O atoms. There is no vibrational, surface or interface energy.", "known_errors": ["The checks against measurements give mean differences, for r²SCAN+rVV10 unless another method is named. Our marks were set beforehand. A value's is in brackets, and changes between compositions or stresses have to be within 50% of their size, with 80% going the right way.", "The polar phase's lattice constants, against measured ones of HfO2 with Ce, Y or Zr and of ZrO2: 0.6% off on 16 values (mark 1%). This met our marks.", "The HSE06 gap, against a film of Hf0.5Zr0.5O2: 6% too high on 1 value (mark 10%). This met our marks.", "The tetragonal phase's energy over the monoclinic's at 0 K, against the heats of that change in hot HfO2 and ZrO2: 28% too high on 2 values (mark 30%); the change is 98% off. This missed our marks.", "Whether the dopants with which one lab found a high remanent polarisation (Y, La, Sr, Ba, Nd, Sm and Er) favour polar over monoclinic HfO2, at 6.25%, more than those with a low one (Al, Ga, In, Mg, Co and Ni): 42 of 42 pairs go the right way. This met our marks. The order within either group wasn't tested.", "Which way HfO2's phases move with more Y, Sr, Ba, Mg or Ce, against experiment: 5 of 6 go the right way. This met our marks. The wrong one is Mg's.", "Other dopants weren't checked, nor the effects of vacancies or strain.", "VASP's r²SCAN+rVV10 differs by 6% on 23 energies (of 36 meV per formula unit on average).", "In undoped crystals, on 33 energies (of 47 meV per formula unit on average), the differences from the RPA are 6% for r²SCAN+rVV10, 33% for r²SCAN, 13% for PBEsol, 35% for LDA and 50% for HSE06.", "A doped cell's stress-free phases are searched twice, the second time harder. So a lower form may remain.", "Another quasi-random arrangement of the dopants changed 84 energies between phases by 24% on average, and 28 meV per formula unit at most."], "energy_over_the_polar_phase_meV_per_formula_unit": {"monoclinic (P2₁/c)": {"r²SCAN+rVV10": -32.8, "r²SCAN": -48.2, "PBEsol": -51.2, "LDA": -38.8, "HSE06": -59.2, "methods_agree_on_the_sign": "yes"}, "antipolar orthorhombic (Pbca)": {"r²SCAN+rVV10": -10.7, "r²SCAN": -5.8, "PBEsol": -8.3, "LDA": -11.2, "HSE06": -2.4, "methods_agree_on_the_sign": "yes"}, "tetragonal (P4₂/nmc)": {"r²SCAN+rVV10": 14.6, "r²SCAN": 17.4, "PBEsol": 15.8, "LDA": 2.8, "HSE06": 16.4, "methods_agree_on_the_sign": "yes"}}, "lowest_of_these": {"r²SCAN+rVV10": "monoclinic", "r²SCAN": "monoclinic", "PBEsol": "monoclinic", "LDA": "monoclinic", "HSE06": "monoclinic"}, "r²SCAN+rVV10_over_the_polar_phase_in_two_other_quasi_random_arrangements_searched_once_meV_per_formula_unit": [{"monoclinic": -34.7, "antipolar": -13.3, "tetragonal": 8.8}, {"monoclinic": -33.4, "antipolar": -10.4, "tetragonal": 11.9}], "changes": {"from": "ZrO2, stress-free", "the monoclinic (P2₁/c) phase's energy over the polar phase's, in meV per formula unit": {"r²SCAN+rVV10": 1.4, "r²SCAN": 2.2, "PBEsol": 1.5, "LDA": 0.7, "HSE06": 3.5, "methods_agree_on_the_sign": "too close to tell"}, "the antipolar orthorhombic (Pbca) phase's energy over the polar phase's, in meV per formula unit": {"r²SCAN+rVV10": 3.1, "r²SCAN": 4.2, "PBEsol": 2.9, "LDA": 2.0, "HSE06": 5.0, "methods_agree_on_the_sign": "too close to tell"}, "the tetragonal (P4₂/nmc) phase's energy over the polar phase's, in meV per formula unit": {"r²SCAN+rVV10": -12.2, "r²SCAN": -13.0, "PBEsol": -10.2, "LDA": -7.3, "HSE06": -15.3, "methods_agree_on_the_sign": "yes"}, "the polar phase's gap, in eV": {"r²SCAN+rVV10": -2.16, "r²SCAN": -2.13, "PBEsol": -1.91, "LDA": -1.96, "HSE06": -2.29, "methods_agree_on_the_sign": "yes"}, "the polar phase's last filled and first empty levels, in eV": {"HSE06": [0.07, -2.21]}}, "phases": {"polar orthorhombic (Pca2₁)": {"search": "PET-MAD relaxed 51 starts, of which 51 kept this phase, and r²SCAN+rVV10 refined 2.", "r²SCAN+rVV10": {"a_b_c_A": [5.268, 5.049, 5.076], "volume_per_cation_site_A3": 33.75, "by_element": {"Sc": {"coordination": 6.4, "bond_A": 2.15, "bader_charge_e": 2.13}, "Zr": {"coordination": 6.7, "bond_A": 2.143, "bader_charge_e": 2.69}, "Mo": {"coordination": 5.8, "bond_A": 1.946, "bader_charge_e": 2.85}, "O": {"coordination": 3.3, "bond_A": 2.131, "bader_charge_e": -1.33}}, "mean_anion_shifts_from_fluorite_A": {"tetragonal_along_a": 0.362, "polar_along_c": 0.281, "antipolar_along_c": 0.278}, "rms_shift_from_the_pure_phase_A": 0.07}, "r²SCAN": {"a_b_c_A": [5.286, 5.061, 5.091]}, "PBEsol": {"a_b_c_A": [5.253, 5.039, 5.064]}, "LDA": {"a_b_c_A": [5.206, 5.003, 5.023]}, "gap_eV": {"r²SCAN+rVV10": 2.24, "r²SCAN": 2.27, "PBEsol": 1.96, "LDA": 1.94, "HSE06": 3.23}}, "monoclinic (P2₁/c)": {"search": "PET-MAD relaxed 51 starts, of which 51 kept this phase, and r²SCAN+rVV10 refined 2.", "r²SCAN+rVV10": {"a_b_c_A": [5.283, 5.117, 5.22], "angles_deg": [90.0, 90.0, 99.2], "volume_per_cation_site_A3": 34.82, "by_element": {"Sc": {"coordination": 6.4, "bond_A": 2.146, "bader_charge_e": 2.12}, "Zr": {"coordination": 6.7, "bond_A": 2.139, "bader_charge_e": 2.68}, "Mo": {"coordination": 5.9, "bond_A": 1.951, "bader_charge_e": 2.85}, "O": {"coordination": 3.4, "bond_A": 2.131, "bader_charge_e": -1.33}}}, "r²SCAN": {"a_b_c_A": [5.326, 5.143, 5.212], "angles_deg": [90.0, 90.0, 99.4]}, "PBEsol": {"a_b_c_A": [5.288, 5.117, 5.2], "angles_deg": [90.0, 90.0, 99.6]}, "LDA": {"a_b_c_A": [5.23, 5.073, 5.169], "angles_deg": [90.0, 90.0, 99.5]}, "gap_eV": {"r²SCAN+rVV10": 2.15, "r²SCAN": 2.15, "PBEsol": 1.84, "LDA": 1.85, "HSE06": 3.11}, "last_filled_and_first_empty_levels'_shifts_from_the_polar_phase_eV": {"HSE06": [0.0, -0.12]}}, "antipolar orthorhombic (Pbca)": {"search": "PET-MAD relaxed 51 starts, of which 51 kept this phase, and r²SCAN+rVV10 refined 2.", "r²SCAN+rVV10": {"a_b_c_A": [5.249, 5.02, 5.075], "volume_per_cation_site_A3": 33.43, "by_element": {"Sc": {"coordination": 6.8, "bond_A": 2.168, "bader_charge_e": 2.14}, "Zr": {"coordination": 6.8, "bond_A": 2.146, "bader_charge_e": 2.69}, "Mo": {"coordination": 6.5, "bond_A": 1.978, "bader_charge_e": 2.85}, "O": {"coordination": 3.4, "bond_A": 2.136, "bader_charge_e": -1.33}}}, "r²SCAN": {"a_b_c_A": [5.258, 5.034, 5.09]}, "PBEsol": {"a_b_c_A": [5.237, 5.01, 5.064]}, "LDA": {"a_b_c_A": [5.199, 4.974, 5.022]}, "gap_eV": {"r²SCAN+rVV10": 2.27, "r²SCAN": 2.27, "PBEsol": 1.98, "LDA": 1.98, "HSE06": 3.27}, "last_filled_and_first_empty_levels'_shifts_from_the_polar_phase_eV": {"HSE06": [-0.13, -0.1]}}, "tetragonal (P4₂/nmc)": {"search": "PET-MAD relaxed 51 starts, of which 51 kept this phase, and r²SCAN+rVV10 refined 2.", "r²SCAN+rVV10": {"a_b_c_A": [5.192, 5.081, 5.08], "volume_per_cation_site_A3": 33.5, "by_element": {"Sc": {"coordination": 6.4, "bond_A": 2.163, "bader_charge_e": 2.14}, "Zr": {"coordination": 6.7, "bond_A": 2.154, "bader_charge_e": 2.7}, "Mo": {"coordination": 4.0, "bond_A": 1.802, "bader_charge_e": 2.81}, "O": {"coordination": 3.2, "bond_A": 2.132, "bader_charge_e": -1.33}}, "rms_shift_from_the_pure_phase_A": 0.12, "share_of_Hf_and_Zr_with_eight_bonds_of_those_that_vacancies_allow": 1}, "r²SCAN": {"a_b_c_A": [5.218, 5.092, 5.091]}, "PBEsol": {"a_b_c_A": [5.168, 5.069, 5.068]}, "LDA": {"a_b_c_A": [5.096, 5.03, 5.031]}, "gap_eV": {"r²SCAN+rVV10": 2.7, "r²SCAN": 2.71, "PBEsol": 2.41, "LDA": 2.35, "HSE06": 3.69}, "last_filled_and_first_empty_levels'_shifts_from_the_polar_phase_eV": {"HSE06": [-0.18, 0.29]}}, "non-polar orthorhombic (Pbcn)": {"search": "PET-MAD relaxed 51 starts, of which 50 kept this phase, and r²SCAN+rVV10 refined 2.", "not_found": "In r²SCAN+rVV10 it relaxed to a structure nearer to the tetragonal phase. It ended 0.12 Å rms from the pure tetragonal phase, with 0 atoms over 0.7 Å from its sites, and 4% of the way to the polar phase. That end lies at +14.6 meV per formula unit from the polar phase."}}, "r²SCAN+rVV10_structure_of_the_polar_phase": {"cell_A": [[10.536, 0.0, 0.0], [0.0, 10.097, 0.0], [0.0, 0.0, 10.152]], "fractional_positions": {"Sc": "0.0157 0.0085 0.0002; 0.5202 0.5027 0.5064", "Zr": "0.0162 0.0096 0.4987; 0.9834 0.2401 0.2486; 0.9860 0.2391 0.7491; 0.0146 0.5078 0.0005; 0.0118 0.5093 0.5002; 0.9821 0.7470 0.2528; 0.9833 0.7442 0.7532; 0.2331 0.0109 0.2470; 0.2330 0.0075 0.7493; 0.2617 0.2382 0.9918; 0.2682 0.2422 0.4995; 0.2353 0.5089 0.7489; 0.2689 0.7466 0.9967; 0.2618 0.7416 0.5015; 0.5143 0.0099 0.0020; 0.5148 0.0042 0.5009; 0.4905 0.2428 0.2583; 0.4855 0.2409 0.7496; 0.5167 0.5079 0.9975; 0.4856 0.7409 0.2492; 0.4849 0.7372 0.7450; 0.7359 0.0093 0.2488; 0.7354 0.0083 0.7521; 0.7671 0.2397 0.0001; 0.7660 0.2420 0.5015; 0.7317 0.5097 0.2514; 0.7348 0.5081 0.7504; 0.7676 0.7434 0.9987; 0.7612 0.7398 0.5007", "Mo": "0.2328 0.5117 0.2496", "O": "0.1346 0.1519 0.1263; 0.1174 0.1463 0.3748; 0.1343 0.1428 0.6234; 0.1193 0.1463 0.8729; 0.0704 0.4196 0.1911; 0.1884 0.4159 0.4155; 0.0701 0.4071 0.6742; 0.1829 0.4105 0.9309; 0.1476 0.6361 0.1342; 0.1122 0.6418 0.3742; 0.1326 0.6437 0.6266; 0.1159 0.6448 0.8804; 0.0688 0.9083 0.1798; 0.1830 0.9094 0.4272; 0.0670 0.9084 0.6764; 0.1834 0.9095 0.9271; 0.3832 0.1214 0.1269; 0.3658 0.1037 0.3756; 0.3838 0.1061 0.6244; 0.3667 0.1032 0.8752; 0.3082 0.3649 0.1884; 0.4330 0.3377 0.4321; 0.3158 0.3390 0.6813; 0.4306 0.3402 0.9320; 0.3819 0.6026 0.1263; 0.3473 0.6042 0.3625; 0.3818 0.6041 0.6193; 0.3674 0.6065 0.8732; 0.3199 0.8455 0.1749; 0.4325 0.8338 0.4309; 0.3165 0.8391 0.6793; 0.4354 0.8396 0.9294; 0.6354 0.1449 0.1272; 0.6163 0.1414 0.3767; 0.6346 0.1425 0.6261; 0.6146 0.1446 0.8772; 0.5638 0.4086 0.1783; 0.6839 0.4049 0.4259; 0.5687 0.4078 0.6852; 0.6843 0.4099 0.9321; 0.6332 0.6443 0.1245; 0.6111 0.6419 0.3752; 0.6343 0.6423 0.6263; 0.6173 0.6452 0.8747; 0.5644 0.9118 0.1827; 0.6831 0.9092 0.4305; 0.5659 0.9084 0.6800; 0.6822 0.9126 0.9338; 0.8836 0.1061 0.1255; 0.8670 0.1074 0.3747; 0.8851 0.1043 0.6249; 0.8648 0.1101 0.8731; 0.8209 0.3446 0.1785; 0.9367 0.3393 0.4311; 0.8190 0.3407 0.6795; 0.9364 0.3410 0.9310; 0.8887 0.6103 0.1261; 0.8622 0.6058 0.3767; 0.8841 0.6063 0.6263; 0.8671 0.6037 0.8767; 0.8138 0.8394 0.1823; 0.9320 0.8402 0.4308; 0.8147 0.8393 0.6816; 0.9308 0.8415 0.9286"}}, "run_times": ["one phase's search with PET-MAD, and its r²SCAN+rVV10 relaxations in our DFT code, 20 runs (96 atoms): 147 to 500 s each on 8 vCPUs (AMD EPYC, AMD EPYC 9755, Intel Xeon).", "tighter r²SCAN+rVV10 relaxations of the phases in our DFT code, 12 runs (96 atoms): 47 to 82 s each on 8 vCPUs (AMD EPYC 9755, AMD EPYC 9845).", "r²SCAN+rVV10 single points in our DFT code, with a search for lower electronic states and Bader charges (96 atoms): 1,416 s on 8 vCPUs (AMD EPYC 9755).", "the phases, bands and saddle relaxed again in r²SCAN, in our DFT code, with steps from PET-MAD (96 atoms): 1,792 s on 8 vCPUs (AMD EPYC 9755).", "tighter r²SCAN relaxations of the phases in our DFT code (96 atoms): 261 s on 8 vCPUs (AMD EPYC 9755).", "r²SCAN single points in our DFT code, with a search for lower electronic states (96 atoms): 769 s on 8 vCPUs (AMD EPYC 9755).", "the phases, bands and saddle relaxed again in PBEsol, in our DFT code, with steps from PET-MAD (96 atoms): 1,632 s on 8 vCPUs (AMD EPYC 9755).", "tighter PBEsol relaxations of the phases in our DFT code (96 atoms): 172 s on 8 vCPUs (AMD EPYC 9755).", "PBEsol single points in our DFT code, with a search for lower electronic states (96 atoms): 169 s on 8 vCPUs (AMD EPYC 9755).", "the phases, bands and saddle relaxed again in LDA, in our DFT code, with steps from PET-MAD (96 atoms): 2,251 s on 8 vCPUs (AMD EPYC 9755).", "tighter LDA relaxations of the phases in our DFT code (96 atoms): 128 s on 8 vCPUs (AMD EPYC 9755).", "LDA single points in our DFT code, with a search for lower electronic states (96 atoms): 152 s on 8 vCPUs (AMD EPYC 9755).", "HSE06 single points in our DFT code, with a search for lower electronic states, 2 runs (96 atoms): 57 to 82 s each on one H100.", "r²SCAN+rVV10 single points in our DFT code, with a search for lower electronic states, 3 runs (96 atoms): 155 to 255 s each on 8 vCPUs (AMD EPYC 9755, AMD EPYC 9845)."]}